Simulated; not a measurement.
{"formula": "CaGa2O4", "space_group": "Pna2_1", "property": "point defect", "of": {"defect": "interstitial Ga"}, "method": {"name": "HSE06 supercell at one k-point, with the atoms held where r²SCAN left them after a search in PBEsol, and corrected for its size", "program": "VASP 6.6.1, with our DFT code for the band gap and the permittivities, and pydefect 0.10.1 for the correction", "known_error": "This sort of defect wasn't checked systematically, but donors' levels deeper than 0.1 eV were 0.3 eV from measured ones on average, and anion vacancies' 0.5 eV."}, "notes": ["Charges from +3 to +1 were calculated, in a supercell of 112 atoms whose images lie 12.0 Å apart. There, at one mean-value k-point, away from Γ, VASP relaxed nine defect structures with PBEsol, and then, with r²SCAN, the best at each charge that the defect held. A relaxation stops, often at its first step in the second functional, once it is predicted to gain under 4 meV more in the first or 8 meV in the second, and that gain is counted. One that runs out of steps may have up to 50 meV left. The size correction (after Kumagai and Oba) uses a static permittivity of 10.7 to 12.6 by axis.", "Only its likeliest places were calculated, so a lower one may have been missed. Only the nearest neighbours are listed, so longer bonds may be left out.", "The remaining notes are on the crystal's structure and ground state.", "The gap in r²SCAN is typically 20 to 30% too narrow, by our tests."], "caution": "Some of these results are doubtful; see the notes after them.", "values": {"host_band_gap_eV": 4.87, "stable_charges": [3, 1, 0], "further_charges_may_be_stable": true, "transition_levels": [{"charges": "+3/+1", "above_valence_band_eV": 3.41, "below_conduction_band_eV": 1.46}, {"charges": "+1/0", "above_valence_band_eV": 4.83, "below_conduction_band_eV": 0.04, "kind": "shallow donor"}]}, "structure": {"cell": {"a": 10.329, "b": 7.727, "c": 9.133}, "sites": [["Ca", "4a", 0.1144, 0.0027, 0], ["Ca", "4a", 0.1796, 0.4933, 0.0482], ["Ga", "4a", 0.094, 0.6853, 0.6717], ["Ga", "4a", 0.1166, 0.2838, 0.6729], ["Ga", "4a", 0.129, 0.6917, 0.3448], ["Ga", "4a", 0.1517, 0.2399, 0.3458], ["O", "4a", 0.0314, 0.4764, 0.6081], ["O", "4a", 0.0423, 0.2404, 0.8529], ["O", "4a", 0.047, 0.1729, 0.1944], ["O", "4a", 0.0921, 0.1338, 0.5157], ["O", "4a", 0.1798, 0.6578, 0.8443], ["O", "4a", 0.1974, 0.4706, 0.3193], ["O", "4a", 0.2058, 0.7455, 0.5223], ["O", "4a", 0.2037, 0.7946, 0.1789]], "relaxed_in": "r²SCAN", "starting_structure": "a measured one from the Crystallography Open Database"}, "ground_state": {"method": "r²SCAN", "program": "our DFT code", "energy_above_hull_meV_per_atom": 0, "magnetic_order": "none"}, "notes_on_the_results": {"notes": ["VASP then ran HSE06 on three of the defect's structures and on the perfect cell, with the atoms held. Those are the states that were stable in r²SCAN or might become so, and the hybrid hasn't tested any other charge. The valence-band top is the perfect cell's highest level, moved by r²SCAN's step from its k-point to the true top, and the gap of 4.9 eV is HSE06's by our DFT code.", "As the Fermi level rises through the gap, the defect's charge goes from +3 to +1, then 0. (+3/+1) lies 3.41 eV above the valence-band top and 1.46 eV below the conduction-band bottom. It takes more than one electron at once (negative U), and there the charge +2 lies 0.33 eV higher. (+1/0) is shallow: no supercell had that charge, and a hydrogen-like model with a calculated band mass of 0.37 free-electron masses binds it by roughly 0.038 eV. No negative state was found to be stable in the gap.", "Counting from the valence-band top, the study from r²SCAN's energies, in the same gap, has (+3/+2) at 3.22 eV; (+2/+1) unsettled at 3.46 eV; (+1/0) shallow, about 0.038 eV from the conduction-band bottom by a hydrogen-like model. That study's energy at a charge of +2 isn't plain r²SCAN's, whose self-interaction tends to spread a carrier. The trapped electron's energy is taken from its orbital, as calculated in the same structure without that carrier. Not all of that study's levels are settled.", "At a charge of +3, it has 5 O at 1.84 to 2.17 Å. At a charge of +1, it has 3 O at 2.01 to 2.37 Å.", "With self-interaction taken out, the study in r²SCAN traps an electron 1.64 eV from the conduction-band bottom, at a charge of +2. Methods can differ by half an eV or more on such a carrier, even on one structure.", "No run was made at a charge of 0, so a deeper state there isn't ruled out. No run was made at a negative charge, since the search stops where PBEsol shows no level of the defect's own for more electrons, so such a state isn't ruled out.", "A shallow level's depth isn't the hybrid's own, since the model takes its mass and permittivity from the study in r²SCAN. HSE06 often makes so wide a gap too narrow, by a few tenths of an eV or, in the widest, by over 2 eV, so levels may lie further from one edge or both than is given, and one just inside the true gap may be missed."]}, "run_times": {"this_property": ["Our DFT code, r²SCAN single point (56 atoms, 3×3×3 k-mesh): 32 s on 4 vCPUs (AMD EPYC 9R05).", "Our DFT code, HSE06 single point (56 atoms, 8 k-points): 94 s on 32 vCPUs (AMD EPYC).", "Our DFT code, r²SCAN single point with band energies (56 atoms, 36 k-points, bands at 4 k-points): 30 s on 16 vCPUs (Intel Xeon).", "Our DFT code, r²SCAN DFPT Γ-point phonons, permittivity and Born charges with their ground state (56 atoms, 3×3×3 k-mesh, further k-points of its own for the field's response): 15 min on 16 vCPUs (Intel Xeon).", "pydefect, finite-size charge corrections, 20 runs: 2 to 7 s each on 4 vCPUs, summing to 58 s.", "Its runs, timed or not, include those on the perfect crystal, and the semilocal search for the defect's structures."]}}